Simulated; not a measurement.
{"formula": "CoAsP", "space_group": "P2_1", "property": "refractive index and optical absorption", "method": {"name": "r²SCAN by independent particles, moved to HSE06's gap, without excitons, local fields, phonons or spin–orbit coupling", "program": "dft", "known_error": "In our tests on 54 crystals with direct gaps over 1.2 eV, it missed the refractive index measured below the gap by 3% on average, while Abbe numbers were about a quarter too high, and absorption near the edge was often only half the measured."}, "notes": ["The onsets share the error of HSE06's gap. In our tests on eight compounds of Cr, Fe, Co or Ni without moments, HSE06's gap was always wider than the measured one, by 0.5 to 2.3 eV, about as much as it lay above plain r²SCAN's.", "Coordinates of k are in the reciprocal axes of the conventional cell.", "The remaining notes are on the crystal's structure and ground state.", "r²SCAN puts the magnetic metals Cr, Fe and Co too low in energy beside many of their compounds, so one that has been made can seem unstable, most of all where that element is among its competing phases."], "caution": "Some of these results are doubtful; see the notes after them.", "structure": {"cell": {"a": 5.711, "b": 5.685, "c": 5.768, "beta": 115.26}, "sites": [["Co", "2a", 0.2199, 0, 0.4739], ["Co", "2a", 0.2375, 0.5028, 0.9556], ["As", "2a", 0.1601, 0.8756, 0.0712], ["As", "2a", 0.342, 0.3761, 0.3869], ["P", "2a", 0.1568, 0.6385, 0.5752], ["P", "2a", 0.3467, 0.1347, 0.8811]], "relaxed_in": "r²SCAN", "starting_structure": "a calculated one from the Alexandria database"}, "values": {"refractive_index_at_long_wavelengths": 4.86, "electronic_permittivity": 23.6, "refractive_index_at_589_nm": 5.01, "refractive_index_at_589_nm_by_polarisation": {"at 41° from a": 4.93, "along b": 5.01, "at 16° from c": 5.12}, "birefringence_at_long_wavelengths": 0.316, "birefringence_at_589_nm": 0.195, "abbe_number": null, "onset_of_direct_absorption_at_1_per_μm_eV": 0.89, "onset_above_band_gap_eV": 0.4, "onset_of_direct_absorption_at_10_per_μm_eV": 1.16, "direct_absorption_at_589_nm_per_μm": 34, "efficiency_of_an_ideal_solar_cell_0.5_μm_thick_by_direct_absorption_percent": 10.9}, "ground_state": {"method": "r²SCAN", "program": "dft", "energy_above_hull_meV_per_atom": 30, "magnetic_order": "none"}, "notes_on_the_results": {"notes": ["Every transition is moved up by 0.11 eV, which makes the least direct gap 0.50 eV, as in HSE06. That is also its band gap, to within 0.02 eV.", "The transition across r²SCAN's least direct gap, at the zone-boundary point k = (0.5, 0, 0), is forbidden or nearly so: its Kane energy 2|p|²/m is under 0.01 eV. The first transition at that point whose mean Kane energy is 1 eV or more lies 1.07 eV higher.", "Direct absorption that is under 1 per μm, but can still matter in a thick piece, begins at the least direct gap of 0.50 eV.", "Some polarisation reaches 1 per μm at 0.87 eV, and at 1.02 eV all of them do, a spread of 0.15 eV. The first polarisation lies at 3° from a and the last along b, 90° apart.", "Up to 7 eV, the mean ε₂, smoothed by 0.1 eV, has a peak of 32 at 3.3 eV.", "Light of 589 nm lies above the direct gap, so the index there is the real part of a complex one, which we haven't tested and which can change fast with the wavelength. The mean index rises by 0.2227 from 656 to 486 nm, for an Abbe number of 18.0, which doesn't count, since the crystal absorbs at or near those wavelengths.", "Sunlight (AM1.5G) offers 66.8 mA/cm² above the band gap of 0.49 eV, of which a film 500 nm thick on a mirror, with no reflection at its front, absorbs 52.8. With only the radiative loss of a perfect absorber with that gap, a film's efficiency would be 10.9%.", "If this gap lies between the filled and the empty d levels of Co, HSE06 may overstate it, since in pyrite it sets such levels over 1 eV farther apart than GW does (Zhang and Jiang, 2021, Front. Chem. 9, 747972). The onsets would then be too high, and the index too low.", "The remaining notes are on the crystal's structure and ground state.", "The crystal lies 30 meV per atom above another structure of this formula, one from Alexandria in space group P2_1/c.", "In r²SCAN, a gap as narrow as this crystal's is often half the real one, or less."]}, "run_times": {"this_property": ["HSE06 single point with band energies (12 atoms, 96 k-points, bands at 10 k-points): 44 s on 16 vCPUs (AMD EPYC).", "r²SCAN single point with independent-particle optics (12 atoms, 180 k-points, 131 bands, k·p interpolation between the k-points): 3.0 min on 4 vCPUs (Intel Xeon).", "r²SCAN single point with independent-particle optics (12 atoms, 180 k-points, 1 k-point for the optics, 35 empty bands): 92 s on 4 vCPUs (Intel Xeon).", "Together these used 30 vCPU-minutes."]}}